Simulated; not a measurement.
{"material": "amorphous Ga₀.₉Al₀.₁O₁.₅ on GaN", "family": "amorphous insulators on GaN and silicon carbide", "design": {"channel": "GaN", "host": "Ga", "guest": "Al", "share": 0.1, "nitrogen": 0}, "what": "one cell of amorphous Ga₀.₉Al₀.₁O₁.₅", "formula": "Al5Ga45O75", "method": "Quenched from the melt with the learned potential PET-MAD, which also gave the vibrations, and relaxed with its cell in r²SCAN (our DFT code). The gap with vibrations is from one snapshot, so its difference from the gap at rest is noisy. A gap is at Γ. It passes over one filled level for every 20 anions, and up to as many empty ones that are spread over fewer than ten atoms. The optical permittivity is from r²SCAN in VASP.", "check_against_measurements": {"summary": "Barriers for holes were compared with 18 photoemission values from three groups, mostly of simple oxides on GaN. A change of insulator within one group's values was 0.63 eV off, against 1.03 eV for predicting no change, but among the metal oxides alone it was hardly better than predicting no change. Barriers for electrons failed the same check (1.6 eV off, no better than no change), and oxynitrides, the interface's own dipole and the other properties are unchecked.", "properties": {"barrier for holes": {"bar": "missed, with an error in a change of 0.63 eV, where 0.5 was allowed and predicting no change gives 1.03", "least_change_taken_as_resolved": "0.65 eV"}}, "failed": {"barrier for electrons": "an error in a change of 1.63 eV, against a bar of 0.50 and 1.60 for predicting no change"}}, "known_limit": "Against 12 measured cases on GaN and SiC, ten of this method's conduction edges were within about 0.8 eV, as often high as low. MgO's was about 3 eV too low, and that of an oxide of Al and Ti 1.5 eV too high. So a change in the barrier for electrons between insulators was no better than predicting none.", "caveats": ["By our own rule, a cell is partly crystallised if its cations' strongest Bragg peak is over half a perfect crystal's. Glassy ones have 0.15 to 0.4 of it, and some lie between.", "The hybrid's gaps of these glasses can miss those of real films by about 2 eV either way. Silica's is 9.9 eV against a measured 8.9 (Afanas'ev and Stesmans, 2000), and MgO's barriers on GaN are 2.3 eV for holes and 0.1 for electrons, against a measured 1.2 and 2.8 (Supardan and colleagues, 2019)."], "quench_ps": 14.7, "partly_crystallised": false, "density_g_cm3": 4.954, "optical_permittivity_zz": 3.378, "gap_ev": {"r2scan": 2.704, "hse06": 3.833, "dielectric_dependent_pbe0": 5.03, "dielectric_dependent_pbe0_with_vibrations": 4.841}, "cations": {"Al": {"anions_around": 4.8, "median_bond_angstrom": 1.828}, "Ga": {"anions_around": 4.644, "median_bond_angstrom": 1.893}}, "largest_force_left_ev_angstrom": 0.044, "structure_from_learned_potential": {"lattice_angstrom": [[11.451, 0.0, 0.0], [0.0, 11.451, 0.0], [0.0, 0.0, 11.451]], "sites_fractional": [["Ga", 0.7038, 0.0744, 0.9106], ["O", 0.5442, 0.2844, 0.708], ["O", 0.9232, 0.408, 0.8805], ["O", 0.9476, 0.8692, 0.9256], ["Ga", 0.1266, 0.0046, 0.1381], ["Al", 0.719, 0.7782, 0.5305], ["O", 0.5256, 0.9049, 0.2185], ["Ga", 0.8836, 0.2652, 0.2198], ["Ga", 0.2051, 0.4688, 0.6438], ["Ga", 0.7892, 0.8325, 0.936], ["Ga", 0.1278, 0.2455, 0.0253], ["O", 0.936, 0.6271, 0.6997], ["O", 0.4364, 0.6131, 0.3328], ["O", 0.4619, 0.4846, 0.6583], ["O", 0.8689, 0.7307, 0.4831], ["Ga", 0.8213, 0.9892, 0.1833], ["Ga", 0.3912, 0.1377, 0.9601], ["O", 0.5165, 0.6832, 0.8141], ["Ga", 0.8853, 0.5917, 0.4176], ["Ga", 0.146, 0.1887, 0.3465], ["O", 0.9714, 0.9571, 0.1611], ["Ga", 0.1958, 0.7651, 0.2097], ["O", 0.1693, 0.3188, 0.4383], ["O", 0.5189, 0.2692, 0.1542], ["O", 0.7802, 0.1418, 0.1931], ["O", 0.5824, 0.7777, 0.9969], ["O", 0.5802, 0.1007, 0.3527], ["Ga", 0.018, 0.3851, 0.4581], ["O", 0.1954, 0.5508, 0.7768], ["O", 0.9768, 0.2608, 0.35], ["Ga", 0.6501, 0.8286, 0.1441], ["O", 0.2671, 0.9234, 0.5787], ["O", 0.6792, 0.4975, 0.7972], ["Ga", 0.5403, 0.3806, 0.5565], ["O", 0.2753, 0.5216, 0.5003], ["O", 0.2415, 0.9435, 0.2494], ["O", 0.6034, 0.6685, 0.1956], ["O", 0.0602, 0.1932, 0.6373], ["O", 0.7373, 0.3375, 0.2625], ["Ga", 0.247, 0.9322, 0.4148], ["Ga", 0.7293, 0.4059, 0.4058], ["O", 0.8245, 0.304, 0.7197], ["O", 0.1577, 0.1709, 0.1869], ["Ga", 0.3401, 0.2088, 0.1853], ["Ga", 0.5477, 0.8424, 0.8503], ["Ga", 0.0146, 0.0144, 0.8914], ["Ga", 0.0451, 0.5741, 0.2234], ["Al", 0.5994, 0.6221, 0.3515], ["Al", 0.3822, 0.9247, 0.1768], ["Ga", 0.4352, 0.9096, 0.5823], ["O", 0.7297, 0.9027, 0.2789], ["O", 0.0262, 0.9183, 0.5794], ["O", 0.1303, 0.0172, 0.7748], ["O", 0.6387, 0.9216, 0.5351], ["O", 0.7649, 0.6859, 0.8727], ["O", 0.7151, 0.2479, 0.94], ["Ga", 0.7682, 0.5934, 0.1459], ["O", 0.9184, 0.5118, 0.1366], ["O", 0.761, 0.575, 0.3108], ["Ga", 0.3353, 0.6679, 0.4495], ["Ga", 0.9994, 0.4884, 0.9945], ["O", 0.3427, 0.1471, 0.8064], ["O", 0.0506, 0.4243, 0.6166], ["O", 0.8596, 0.4455, 0.488], ["O", 0.6613, 0.509, 0.0427], ["Ga", 0.7388, 0.9767, 0.6529], ["Ga", 0.4478, 0.142, 0.4388], ["O", 0.0283, 0.6424, 0.9589], ["Ga", 0.1895, 0.1796, 0.7503], ["Ga", 0.5163, 0.6353, 0.661], ["O", 0.8431, 0.0828, 0.5599], ["O", 0.6211, 0.7578, 0.4117], ["O", 0.433, 0.3087, 0.4628], ["O", 0.0989, 0.7723, 0.7152], ["Ga", 0.9881, 0.3267, 0.7316], ["O", 0.1147, 0.0524, 0.4233], ["Ga", 0.8773, 0.2582, 0.9356], ["O", 0.5039, 0.3751, 0.9046], ["Ga", 0.0717, 0.6436, 0.8038], ["Ga", 0.993, 0.7965, 0.0713], ["O", 0.4487, 0.0846, 0.5861], ["Ga", 0.626, 0.6148, 0.9186], ["Ga", 0.7831, 0.6049, 0.7332], ["O", 0.4272, 0.9329, 0.4186], ["O", 0.5999, 0.4942, 0.4453], ["Ga", 0.4127, 0.3672, 0.7707], ["O", 0.1478, 0.8505, 0.0714], ["Ga", 0.2678, 0.462, 0.1211], ["Al", 0.5886, 0.9223, 0.3671], ["O", 0.4162, 0.5192, 0.0838], ["Ga", 0.4425, 0.6531, 0.1735], ["O", 0.5377, 0.0958, 0.9027], ["Ga", 0.638, 0.2024, 0.2436], ["O", 0.0252, 0.7313, 0.2202], ["O", 0.309, 0.3672, 0.2445], ["O", 0.6738, 0.1089, 0.7156], ["O", 0.2024, 0.5914, 0.192], ["Ga", 0.3081, 0.3918, 0.404], ["O", 0.306, 0.2625, 0.0288], ["O", 0.1338, 0.4122, 0.0489], ["Ga", 0.0043, 0.0725, 0.5442], ["O", 0.3737, 0.0569, 0.0979], ["O", 0.8089, 0.8365, 0.6569], ["O", 0.3235, 0.149, 0.337], ["O", 0.4225, 0.7321, 0.5726], ["Ga", 0.7586, 0.2091, 0.6127], ["O", 0.8083, 0.7467, 0.093], ["O", 0.2754, 0.3309, 0.699], ["O", 0.9563, 0.2657, 0.0764], ["Al", 0.1501, 0.9069, 0.6719], ["O", 0.6944, 0.9211, 0.8302], ["O", 0.1161, 0.0821, 0.9954], ["Ga", 0.5321, 0.4028, 0.0614], ["O", 0.2287, 0.7666, 0.3814], ["O", 0.6709, 0.2889, 0.5076], ["O", 0.674, 0.6558, 0.6207], ["O", 0.8769, 0.1025, 0.8822], ["Ga", 0.9542, 0.7772, 0.6212], ["O", 0.735, 0.9615, 0.0419], ["Ga", 0.4985, 0.1044, 0.7372], ["Ga", 0.6573, 0.342, 0.821], ["O", 0.4681, 0.928, 0.7436], ["O", 0.0883, 0.2586, 0.853], ["O", 0.351, 0.7757, 0.1416], ["O", 0.0293, 0.5305, 0.3751]]}, "structure_after_r2scan": {"lattice_angstrom": [[11.258, -0.01, 0.009], [-0.01, 11.569, 0.227], [0.009, 0.227, 11.514]], "sites_fractional": [["Ga", 0.7029, 0.0694, 0.9113], ["O", 0.5432, 0.2838, 0.7099], ["O", 0.9195, 0.4019, 0.8765], ["O", 0.9489, 0.8718, 0.9375], ["Ga", 0.1288, 0.0108, 0.144], ["Al", 0.7194, 0.7761, 0.5318], ["O", 0.5269, 0.905, 0.2186], ["Ga", 0.8846, 0.2728, 0.218], ["Ga", 0.2096, 0.4646, 0.6359], ["Ga", 0.7916, 0.8257, 0.9356], ["Ga", 0.1313, 0.2462, 0.0212], ["O", 0.9417, 0.6226, 0.6968], ["O", 0.4367, 0.6149, 0.3304], ["O", 0.4618, 0.4841, 0.6585], ["O", 0.8716, 0.7292, 0.4854], ["Ga", 0.815, 0.0004, 0.1857], ["Ga", 0.3894, 0.1327, 0.9584], ["O", 0.5171, 0.6819, 0.8154], ["Ga", 0.8897, 0.5932, 0.4211], ["Ga", 0.1497, 0.1921, 0.3456], ["O", 0.9687, 0.9657, 0.1715], ["Ga", 0.1929, 0.7637, 0.216], ["O", 0.1718, 0.3186, 0.4364], ["O", 0.5162, 0.2727, 0.1551], ["O", 0.779, 0.1512, 0.1905], ["O", 0.5829, 0.7775, 0.9977], ["O", 0.5807, 0.1014, 0.3526], ["Ga", 0.0189, 0.3835, 0.4567], ["O", 0.2117, 0.5518, 0.7606], ["O", 0.977, 0.2644, 0.3481], ["Ga", 0.6515, 0.8334, 0.1428], ["O", 0.2676, 0.9204, 0.5798], ["O", 0.6823, 0.4955, 0.8021], ["Ga", 0.5389, 0.3817, 0.5575], ["O", 0.2771, 0.5202, 0.4925], ["O", 0.2416, 0.9472, 0.2543], ["O", 0.607, 0.6708, 0.196], ["O", 0.0566, 0.1923, 0.6359], ["O", 0.7363, 0.3423, 0.2636], ["Ga", 0.2468, 0.9316, 0.4175], ["Ga", 0.73, 0.408, 0.4053], ["O", 0.8181, 0.3014, 0.7174], ["O", 0.1579, 0.174, 0.1862], ["Ga", 0.3427, 0.2116, 0.1817], ["Ga", 0.5472, 0.8392, 0.851], ["Ga", 0.017, 0.0144, 0.8951], ["Ga", 0.0377, 0.5742, 0.2179], ["Al", 0.6013, 0.6248, 0.3526], ["Al", 0.381, 0.9255, 0.1803], ["Ga", 0.4389, 0.9081, 0.5808], ["O", 0.7315, 0.9052, 0.2821], ["O", 0.0261, 0.9199, 0.5822], ["O", 0.1298, 0.016, 0.7761], ["O", 0.6339, 0.9165, 0.5369], ["O", 0.7686, 0.6824, 0.8733], ["O", 0.7112, 0.2417, 0.9384], ["Ga", 0.7653, 0.5946, 0.1475], ["O", 0.9144, 0.5093, 0.1327], ["O", 0.7649, 0.5768, 0.3126], ["Ga", 0.3383, 0.6682, 0.4489], ["Ga", 0.9953, 0.4815, 0.9897], ["O", 0.3403, 0.1402, 0.8054], ["O", 0.0522, 0.4216, 0.6141], ["O", 0.8605, 0.4441, 0.4895], ["O", 0.6596, 0.5097, 0.0466], ["Ga", 0.7365, 0.9731, 0.6518], ["Ga", 0.4503, 0.1495, 0.439], ["O", 0.0359, 0.6277, 0.9482], ["Ga", 0.1877, 0.1793, 0.7466], ["Ga", 0.5149, 0.6335, 0.6644], ["O", 0.8404, 0.0826, 0.559], ["O", 0.6227, 0.7574, 0.4121], ["O", 0.4334, 0.3124, 0.4611], ["O", 0.0995, 0.7736, 0.7225], ["Ga", 0.9845, 0.3264, 0.7306], ["O", 0.1161, 0.0558, 0.4245], ["Ga", 0.8756, 0.2529, 0.9373], ["O", 0.5032, 0.3777, 0.9042], ["Ga", 0.083, 0.6343, 0.7988], ["Ga", 0.981, 0.8173, 0.0946], ["O", 0.4479, 0.0833, 0.5833], ["Ga", 0.6272, 0.609, 0.9167], ["Ga", 0.7876, 0.6029, 0.736], ["O", 0.4268, 0.929, 0.4175], ["O", 0.601, 0.4966, 0.4472], ["Ga", 0.4116, 0.3678, 0.7724], ["O", 0.1426, 0.8558, 0.0838], ["Ga", 0.2631, 0.4701, 0.1183], ["Al", 0.5877, 0.9205, 0.3662], ["O", 0.4152, 0.5256, 0.0809], ["Ga", 0.4442, 0.6553, 0.1695], ["O", 0.5354, 0.0864, 0.9009], ["Ga", 0.6374, 0.2085, 0.2462], ["O", 0.0173, 0.729, 0.2296], ["O", 0.3073, 0.3701, 0.2384], ["O", 0.67, 0.1031, 0.7118], ["O", 0.1971, 0.5945, 0.1883], ["Ga", 0.3096, 0.3962, 0.3961], ["O", 0.3087, 0.2589, 0.0221], ["O", 0.1362, 0.4104, 0.0432], ["Ga", 0.0044, 0.0733, 0.5442], ["O", 0.3734, 0.0576, 0.1004], ["O", 0.8085, 0.8338, 0.6556], ["O", 0.3264, 0.154, 0.3352], ["O", 0.4219, 0.7299, 0.5724], ["Ga", 0.7558, 0.2065, 0.6119], ["O", 0.8096, 0.7494, 0.0944], ["O", 0.2767, 0.3271, 0.6971], ["O", 0.9569, 0.2687, 0.0746], ["Al", 0.1506, 0.9076, 0.6765], ["O", 0.6984, 0.9186, 0.8323], ["O", 0.1174, 0.0835, 0.9976], ["Ga", 0.5271, 0.4053, 0.0588], ["O", 0.2265, 0.7662, 0.3838], ["O", 0.6682, 0.2881, 0.5055], ["O", 0.6749, 0.6534, 0.6236], ["O", 0.877, 0.1015, 0.8847], ["Ga", 0.9573, 0.7759, 0.6224], ["O", 0.733, 0.9631, 0.0462], ["Ga", 0.4946, 0.1, 0.7354], ["Ga", 0.6604, 0.3394, 0.8173], ["O", 0.4685, 0.9245, 0.7417], ["O", 0.0879, 0.2565, 0.8497], ["O", 0.3498, 0.7788, 0.1465], ["O", 0.0305, 0.5284, 0.3711]]}, "run_times": ["r²SCAN and HSE06 on the channel's crystal in our DFT code (4 atoms): 11 s on 16 vCPUs (Intel Xeon).", "melt, quench and vibrations of the glass with PET-MAD, 6 runs (125 atoms): 2,692 to 2,818 s each on 4 vCPUs (AMD EPYC).", "r²SCAN relaxation of the glass in our DFT code, 6 runs (125 atoms): 127 to 565 s each on 16 vCPUs (AMD EPYC, Intel Xeon).", "levels of the glass in our DFT code, once with HSE06 and twice with dielectric-dependent PBE0, 6 runs (125 atoms): 370 to 1,237 s each on 16 vCPUs (AMD EPYC, Intel Xeon).", "melt and quench of the insulator on the channel with PET-MAD, 10 runs (307 atoms): 1,261 to 2,136 s each on 16 vCPUs (AMD EPYC).", "r²SCAN relaxation of the stack in our DFT code, 10 runs (397 atoms): 317 to 622 s each on 16 vCPUs (AMD EPYC, Intel Xeon)."]}